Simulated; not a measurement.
{"formula": "Y3AuTe2", "space_group": "Fddd", "property": "electric field gradients and quadrupole couplings", "method": {"name": "r²SCAN+rVV10", "program": "dft", "known_error": "These runs use's own PAW data, which differ from the ground state's."}, "notes": ["The gradients are for atoms at rest. Vzz is the tensor's principal value of largest size. A coupling is the size of eQVzz/h, for the isotope's tabulated quadrupole moment Q (Stone, IAEA, INDC(NDS)-0833, 2021). A site's number counts its element's sites in the structure's order.", "Spin–orbit coupling is left out, which can move the gradients at and beside Au and Te. In our tests it moved some heavy elements' by next to nothing, and Bi's in Bi₂Se₃ by over half."], "caution": "Some of these results are doubtful; see the notes after them.", "structure": {"origin_choice": 2, "cell": {"a": 8.725, "b": 12.165, "c": 25.472}, "sites": [["Y", "16e", 0.3528, 0.125, 0.125], ["Y", "32h", 0.1137, 0.3644, 0.2125], ["Au", "16g", 0.125, 0.125, 0.0415], ["Te", "16g", 0.125, 0.125, 0.3785], ["Te", "16g", 0.125, 0.125, 0.545]], "relaxed_in": "r²SCAN+rVV10", "starting_structure": "a calculated one from the Alexandria database"}, "values": {"sites": {"Y1": {"Vzz_1e21_V_per_m2": -2.03, "asymmetry": 0.75}, "Y2": {"Vzz_1e21_V_per_m2": -2.7, "asymmetry": 0.95}, "Au": {"Vzz_1e21_V_per_m2": -5.71, "asymmetry": 0.46, "Vzz_axis": "at 48° to its shortest bond (to Y)", "isotope": "197Au", "quadrupole_coupling_size_MHz": 75.5, "highest_NQR_line_MHz": 39.0}, "Te1": {"Vzz_1e21_V_per_m2": -4.21, "asymmetry": 0.45}, "Te2": {"Vzz_1e21_V_per_m2": 3.32, "asymmetry": 0.48}}}, "ground_state": {"method": "r²SCAN+rVV10", "program": "dft", "energy_above_hull_meV_per_atom": 45, "magnetic_order": "none"}, "notes_on_the_results": {"notes": ["At Au, a coarser mesh of k-points changes the gradient by 7%.", "By Löwdin's projections in the DFT code, Au's d orbitals hold 9.54 electrons, and dxy + dx²−y² − (dxz + dyz)/2 − dz² is −0.01, with z along the axis of Vzz. These counts move charge from anions to cations, so they compare only between sites with like neighbours, and to about 0.03 electron. A positive imbalance makes Vzz more positive, but uneven p orbitals, which aren't counted, often outweigh it.", "The gradient at Au is less sure than the known error says. Those of linear gold(I) were 11 to 38% too small, and those of square-planar gold(III) up to 1.9 mm/s off, most of all where the measured one is near zero.", "At Y1, Y2, Te1 and Te2, a coarser mesh of k-points may change the gradient by up to a quarter, or by 0.04 × 10²¹ V/m² where it is small.", "Where the asymmetry is near 1, Vzz's sign and axis say little."]}, "run_times": {"this_property": ["r²SCAN+rVV10 single point with electric field gradients (24 atoms, 288 k-points): 50 s on 16 vCPUs (Intel Xeon).", "r²SCAN+rVV10 single point with electric field gradients on a coarser k-mesh as a check (24 atoms, 135 k-points): 3.7 min on 4 vCPUs (Intel Xeon).", "r²SCAN+rVV10 single point (24 atoms, 135 k-points): 62 s on 16 vCPUs (Intel Xeon).", "Together these used 45 vCPU-minutes."]}}